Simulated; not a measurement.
{"subject": "Diffusion of one Mn adatom on Cu(100)", "series": ["Adatoms on Cu(100), in which the adatom changes", "Mn adatoms on metals' fcc (100) faces, in which the substrate's metal changes"], "substrate": "The cell has Cu₈₀ and one adatom, in 10.07 × 10.07 Å at 90°, and is 22.6 Å high. It was cut from the fcc crystal (a = 3.561 Å in r²SCAN+rVV10), with close-packed rows along x, and its lowest 32 atoms are held. The clean slab was relaxed in each semilocal method, also from one random shake, which found nothing lower by over 0.02 eV. No other reconstruction was tried, whatever the real face does.", "method": {"r²SCAN+rVV10": "Plane-wave PAW in the DFT code, with a cutoff of 510 eV (the middle of a smooth one), 3 × 3 k-points centred on Γ, Gaussian smearing of 0.15 eV extrapolated to zero, and a dipole correction. Spin is collinear, with a free moment. Each site and saddle is converged to 0.03 eV/Å on DFT's own forces, and each saddle's DFT curvature along its path is negative or nearly zero, unless a doubt says otherwise. Forces had an SCF tolerance of 1e-6 eV an atom, which is looser than the default. Each energy had the default, and the program's search for lower electronic states.", "PBEsol": "Converged in the same way at its own lattice constant (+0.1%), with a cutoff of 420 eV. Its points began at r²SCAN+rVV10's, and it had no search of its own for other sites or paths.", "RPBE": "Converged in the same way at its own lattice constant (+3.2%), with a cutoff of 420 eV. Its points began at r²SCAN+rVV10's, and it had no search of its own for other sites or paths.", "search": "The learned potential PET-OMat-S v1.0.0, corrected to this case's 16 r²SCAN+rVV10 points, proposed the structures. From 5 unlike places it found 1 site and traced 1 path between sites, and 3 exchanges with one surface atom, of which DFT followed the lowest if it came within about 0.6 eV of the hops. Every energy here is DFT's, but which sites a saddle joins, and the stability of each point in other directions, rest on that corrected potential.", "left_out": "The energies have no zero-point or thermal part, and no spin–orbit coupling. The cell is neutral, and the surface has no defects but those named."}, "known_errors": ["Against 87 measured barriers on flat faces, mostly of metals, r²SCAN+rVV10's median error is 26% (0.08 eV), more often too high than too low, which misses our mark of 20%. Between cases that share an adatom or a substrate and differ by over 0.1 eV, it has the right order in 169 of 186 pairs, with a mean error of 47% of the mean difference. The measurements have errors too, and those of different laboratories sometimes differ severalfold. On the 67 that all three have, the median errors are 25% in r²SCAN+rVV10, 26% in PBEsol and 19% in RPBE.", "Against 26 measured adsorption energies of metal atoms, nearly all on metals, r²SCAN+rVV10's median error is 26% (0.53 eV; always guessing the measured median gives 15%), and it binds too strongly in 21. That misses our mark of 10%.", "A harder search from other starts, begun on another potential, was made for 24 random cases of this sort. It changed none of 31 barriers by over 0.03 eV, and 2 more had a value in only one of the searches. Rearranged structures are only met by chance, and it met one over 0.1 eV below the usual search's lowest in 1 of those cases. In one its lowest site was 1.6 eV (20%) higher.", "In 15 random cases on flat metals, two more layers with a finer k-mesh and more vacuum changed barriers by a mean of 0.01 eV (2% of their mean size) and at most 0.03 eV, and adsorption energies by a mean of 0.04 eV (1% or less of their mean size) and at most 0.14 eV. In 1 case the larger cell gave no barrier. In one more the two cells' lowest sites were unlike structures, 2.8 eV apart.", "In 11 random cases on flat metals, a wider cell changed barriers by a mean of 0.01 eV (3% of their mean size) and at most 0.07 eV, and adsorption energies by a mean of 0.04 eV (1% of their mean size) and at most 0.11 eV. In one more the two cells' lowest sites were unlike structures, 1.1 eV apart."], "meanings": "An adsorption energy is from the clean slab and the free atom, and is negative where the atom binds. A barrier for hopping is the highest saddle on the lowest route that was found from the adatom's lowest site to a copy of it, less that site's energy. A structure counts as rearranged, and not as a site, if an atom of the slab has left its place, or if the adatom lies over 2 Å below where it would touch the slab from above (by covalent radii). In an exchange the adatom takes a surface atom's place, and that atom becomes the adatom. Its barrier also counts from the lowest site.", "energies_eV": {"barrier for hopping, in the easiest direction": {"r²SCAN+rVV10": 0.414, "PBEsol": 0.501, "RPBE": 0.409}, "barrier for exchange with a surface atom": {"r²SCAN+rVV10": 1.008, "PBEsol": 0.916, "RPBE": 0.738}, "adsorption energy": {"r²SCAN+rVV10": -2.823, "PBEsol": -3.044, "RPBE": -2.152}}, "agreement_between_methods": ["The barrier for hopping spans 0.092 eV among these 3 methods, or 21% of their mean size.", "The adsorption energy spans 0.892 eV among these 3 methods, or 33% of their mean size.", "Of the easiest hop and exchange, the easiest hop is lower in r²SCAN+rVV10, PBEsol and RPBE.", "They agree on the sign of each energy that more than one of them gives."], "rates_per_second": {"about": "At 25, 100, 250 and 400 °C, for crossing one copy of that saddle from the site that its barrier counts from, by transition-state theory with no tunnelling or recrossing. Every method takes r²SCAN+rVV10's prefactors, which treat the adatom alone, on a held slab, as a quantum harmonic oscillator. The prefactors haven't been checked against measurements, and an error of 0.1 eV in a barrier changes a rate 49-fold at 25 °C and 5.6-fold at 400 °C.", "hopping, in the easiest direction": {"prefactor": "3.3e12, 3.3e12, 3.3e12, 3.3e12 (from vibrations of 3.3, 3.3 and 5.0 THz at the site, and 3.0 and 5.3 THz across the saddle)", "r²SCAN+rVV10": "3.4e5, 8.5e6, 3.4e8, 2.6e9", "PBEsol": "1.1e4, 5.7e5, 5.0e7, 5.9e8", "RPBE": "4.1e5, 1.0e7, 3.8e8, 2.9e9", "fastest_over_slowest": "36, 17, 7.7, 4.9"}, "exchange with a surface atom": {"prefactor": "3.3e12, 3.3e12, 3.3e12, 3.3e12 (assumed to be that for hopping in the easiest direction, so these rates may be tenfold off or more)", "r²SCAN+rVV10": "3.1e-5, 8.1e-2, 6.5e2, 9.4e4", "PBEsol": "1.1e-3, 1.4e0, 5.0e3, 4.6e5", "RPBE": "1.1e0, 3.6e2, 2.6e5, 9.9e6", "fastest_over_slowest": "3.7e4, 4.4e3, 4.0e2, 1.1e2"}}, "routes_in_r²SCAN+rVV10": {"barrier for hopping, in the easiest direction": "Routes of this height span the whole plane. On the corrected potential one of them has 1 move, of 2.5 Å, and advances by (0.0, 2.5) Å.", "barrier for exchange with a surface atom": "On the corrected potential the Cu atom that is pushed out ends 3.7 Å from where the adatom was."}, "sites_and_saddles_in_r²SCAN+rVV10": {"lowest site": {"place": "a fourfold hollow", "nearest_neighbours_A": "1 Cu at 2.51, 3 Cu at 2.52", "height_over_the_clean_slab's_outermost_atom_A": 1.78, "most_displaced_atom_of_the_slab": "Cu, by 0.03 Å", "adatom's_Bader_charge_e": 0.53, "adatom's_Hirshfeld_moment_muB": 4.81, "cell's_moment_muB": 5.06, "change_in_the_work_function_eV": -0.4, "atoms_around_the_adatom_A": "Mn 0.00 0.00 0.00; Cu -1.27 1.27 -1.76; Cu 1.27 1.27 -1.76; Cu -1.27 -1.28 -1.76; Cu 1.27 -1.28 -1.76; Cu 0.00 0.00 -3.54"}, "saddle of the hop": {"energy_over_the_lowest_site_eV": 0.414, "place": "a bridge", "nearest_neighbours_A": "1 Cu at 2.40, 1 Cu at 2.41", "height_over_the_clean_slab's_outermost_atom_A": 1.96, "most_displaced_atom_of_the_slab": "Cu, by 0.07 Å", "adatom's_Bader_charge_e": 0.52, "adatom's_Hirshfeld_moment_muB": 5.01, "cell's_moment_muB": 5.2, "change_in_the_work_function_eV": -0.46, "adatom's_rough_share_of_the_motion_along_the_path": 0.95, "atoms_around_the_adatom_A": "Mn 0.00 0.00 0.00; Cu -1.29 0.00 -2.03; Cu 1.30 0.00 -2.02; Cu -1.24 2.48 -1.92; Cu -1.24 -2.48 -1.92; Cu 1.26 -2.48 -1.92; Cu 1.26 2.48 -1.92; Cu 0.01 1.27 -3.73; Cu 0.01 -1.27 -3.73"}, "saddle of the exchange": {"energy_over_the_lowest_site_eV": 1.008, "nearest_neighbours_A": "1 Cu at 2.41, 2 Cu at 2.42, 1 Cu at 2.64", "height_over_the_clean_slab's_outermost_atom_A": 1.32, "most_displaced_atom_of_the_slab": "Cu, by 1.54 Å, with its neighbours 2 Cu at 2.28, 1 Mn at 2.41, 1 Cu at 2.49, 1 Cu at 2.64 Å", "adatom's_Bader_charge_e": 0.6, "adatom's_Hirshfeld_moment_muB": 4.59, "cell's_moment_muB": 4.81, "change_in_the_work_function_eV": -0.16, "adatom's_rough_share_of_the_motion_along_the_path": 0.37, "atoms_around_the_adatom_A": "Mn 0.00 0.00 0.00; Cu -1.68 -1.68 -0.35; Cu -0.91 1.79 -1.35; Cu 1.79 -0.91 -1.35; Cu 1.64 1.63 -1.28; Cu 0.38 0.37 -2.98; Cu 0.44 -2.11 -3.03; Cu -2.11 0.44 -3.03; Cu -3.50 -0.71 -1.32; Cu -0.71 -3.50 -1.32; Cu 1.75 -3.39 -1.32; Cu -3.39 1.75 -1.32; Cu -2.04 -2.04 -2.94"}, "end of the exchange": {"nearest_neighbours_A": "1 Cu at 2.48, 2 Cu at 2.57, 3 Cu at 2.61, 2 Cu at 2.64, 1 Cu at 2.72", "height_over_the_clean_slab's_outermost_atom_A": 0.26, "most_displaced_atom_of_the_slab": "Cu, by 2.58 Å, with its neighbours 1 Cu at 2.36, 2 Cu at 2.42, 1 Mn at 2.48 Å", "place": "in the place of the atom that it pushed out", "adatom's_Bader_charge_e": 0.72, "adatom's_Hirshfeld_moment_muB": 4.27, "cell's_moment_muB": 4.58, "change_in_the_work_function_eV": -0.17, "atoms_around_the_adatom_A": "Mn 0.00 0.00 0.00; Cu -1.44 -1.44 1.42; Cu -0.05 2.55 -0.27; Cu 2.55 -0.05 -0.27; Cu 1.21 1.21 -1.97; Cu -0.07 -2.60 -0.20; Cu -2.60 -0.07 -0.20; Cu 1.19 -1.30 -1.97; Cu -1.30 1.19 -1.97; Cu -1.30 -1.30 -2.00; Cu 2.46 2.46 -0.25; Cu -2.55 2.44 -0.25; Cu 2.44 -2.55 -0.25; Cu -2.61 -2.61 -0.26; Cu -0.04 -0.05 -3.77"}}, "clean_surface": {"work_function_eV": {"r²SCAN+rVV10": 4.6, "PBEsol": 4.63, "RPBE": 4.31}, "top_layer's_d_band_centre_from_the_Fermi_level_eV": {"r²SCAN+rVV10": {"Cu": -2.51}}}, "free_atom": {"moment_muB": {"r²SCAN+rVV10": 5.0, "PBEsol": 5.0, "RPBE": 5.0}}, "run_times": ["r²SCAN+rVV10 relaxation of a bulk metal in the DFT code (1 atoms): 8 s on 8 vCPUs (AMD EPYC).", "r²SCAN+rVV10 relaxation of a clean slab (80 atoms): 375 s on 16 vCPUs (AMD EPYC).", "search for sites and paths on the learned potential PET-OMat-S v1.0.0 (81 atoms): 95 s on 8 vCPUs (Intel Xeon).", "r²SCAN+rVV10 single points that steer the search in the DFT code, 4 runs (81 atoms): 204 to 574 s each on 16 vCPUs (AMD EPYC, Intel Xeon).", "search for sites and paths on the learned potential PET-OMat-S v1.0.0, corrected to the DFT points so far, 2 runs (81 atoms): 178 to 264 s each on 8 vCPUs (AMD EPYC).", "r²SCAN+rVV10 points that settle a minimum, and its search for lower states, in the DFT code, 2 runs (81 atoms): 488 to 632 s each on 16 vCPUs (AMD EPYC, Intel Xeon 6975P-C).", "r²SCAN+rVV10 points that settle a saddle, and its search for lower states, in the DFT code, 2 runs (81 atoms): 804 to 1,873 s each on 16 vCPUs (Intel Xeon).", "r²SCAN+rVV10 single point of a clean slab, with the search for lower states, in the DFT code (80 atoms): 366 s on 16 vCPUs (AMD EPYC).", "r²SCAN+rVV10 states of a free atom in the DFT code (1 atoms): 39 s on 8 vCPUs (AMD EPYC).", "r²SCAN+rVV10 single points for the adatom's vibrations in the DFT code, 2 runs (81 atoms): 631 to 1,320 s each on 16 vCPUs (AMD EPYC, Intel Xeon).", "PBEsol relaxation of a bulk metal in the DFT code (1 atoms): 7 s on 8 vCPUs (AMD EPYC).", "PBEsol relaxation of a clean slab, 2 runs (80 atoms): 21 to 191 s each on 16 vCPUs (AMD EPYC).", "PBEsol single point of a clean slab, with the search for lower states, in the DFT code (80 atoms): 195 s on 16 vCPUs (AMD EPYC).", "PBEsol states of a free atom in the DFT code (1 atoms): 10 s on 8 vCPUs (AMD EPYC).", "PBEsol points that settle a minimum, and its search for lower states, in the DFT code (81 atoms): 396 s on 16 vCPUs (Intel Xeon).", "PBEsol points that settle a saddle, and its search for lower states, in the DFT code, 2 runs (81 atoms): 553 to 1,163 s each on 16 vCPUs (Intel Xeon, Intel Xeon 6975P-C).", "RPBE relaxation of a bulk metal in the DFT code (1 atoms): 6 s on 8 vCPUs (AMD EPYC).", "RPBE relaxation of a clean slab, 2 runs (80 atoms): 19 to 221 s each on 16 vCPUs (AMD EPYC).", "RPBE single point of a clean slab, with the search for lower states, in the DFT code (80 atoms): 235 s on 16 vCPUs (AMD EPYC).", "RPBE states of a free atom in the DFT code (1 atoms): 13 s on 8 vCPUs (AMD EPYC).", "RPBE points that settle a minimum, and its search for lower states, in the DFT code (81 atoms): 368 s on 16 vCPUs (AMD EPYC).", "RPBE points that settle a saddle, and its search for lower states, in the DFT code, 2 runs (81 atoms): 399 to 903 s each on 16 vCPUs (AMD EPYC, Intel Xeon)."]}